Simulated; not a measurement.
{"subject": "Diffusion of one Si adatom on bare CoSi₂(111), ending in a Si–Co–Si trilayer", "series": ["Adatoms on bare CoSi₂(111), ending in a Si–Co–Si trilayer, in which the adatom changes", "Si adatoms on bare faces of compounds and semiconductors, in which the substrate changes"], "substrate": "The cell has Co₂₇Si₅₄ and one adatom, in 11.26 × 11.26 Å at 120°, and is 23.1 Å high. The slab was cut from the bulk crystal, with 3 Si–Co–Si trilayers. The lowest is held at the bulk's places. Its lattice constants are r²SCAN+rVV10's. The clean slab was relaxed in each semilocal method, also from one random shake, which found nothing lower by over 0.02 eV.", "method": {"r²SCAN+rVV10": "Plane-wave PAW in the DFT code, with a cutoff of 510 eV (the middle of a smooth one), 3 × 3 k-points centred on Γ, Gaussian smearing of 0.15 eV extrapolated to zero, and a dipole correction. Sites and saddles were run without spin, unless a test of each found a lower magnetic state. Each site and saddle is converged to 0.03 eV/Å on DFT's own forces, and each saddle's DFT curvature along its path is negative or nearly zero, unless a doubt says otherwise. Forces had an SCF tolerance of 1e-6 eV an atom, which is looser than the default. Each energy had the default, and the program's search for lower electronic states.", "rev-vdW-DF2": "Converged in the same way in the same cell, with a cutoff of 420 eV. Its points began at r²SCAN+rVV10's, and it had no search of its own for other sites or paths.", "RPBE": "Converged in the same way in the same cell, with a cutoff of 420 eV. Its points began at r²SCAN+rVV10's, and it had no search of its own for other sites or paths.", "search": "The learned potential PET-OMat-S v1.0.0, corrected to this case's 17 r²SCAN+rVV10 points, proposed the structures. From 7 unlike places it found 2 sites and traced 2 paths between sites. Exchange with the surface's atoms isn't covered. Every energy here is DFT's, but which sites a saddle joins, and the stability of each point in other directions, rest on that corrected potential.", "left_out": "The energies have no zero-point or thermal part, and no spin–orbit coupling. The cell is neutral, and the surface has no defects but those named."}, "known_errors": ["Against 87 measured barriers on flat faces, mostly of metals, r²SCAN+rVV10's median error is 26% (0.08 eV), more often too high than too low, which misses our mark of 20%. Between cases that share an adatom or a substrate and differ by over 0.1 eV, it has the right order in 169 of 186 pairs, with a mean error of 47% of the mean difference. The measurements have errors too, and those of different laboratories sometimes differ severalfold. Only 9 of them aren't on metals (Ge(001), Si(001), TiO2(110), graphene), and there the median error is 31% (0.09 eV), or 26% in PBEsol.", "Against 26 measured adsorption energies of metal atoms, nearly all on metals, r²SCAN+rVV10's median error is 26% (0.53 eV; always guessing the measured median gives 15%), and it binds too strongly in 21. That misses our mark of 10%.", "A harder search from other starts, begun on another potential, was made for 19 random cases of this sort (4 slower ones, on the less symmetric faces above all, had not ended, and may do worse). It changed 1 of 18 barriers by over 0.03 eV (+0.12 eV), and 3 more had a value in only one of the searches. Rearranged structures are only met by chance, and it met one over 0.1 eV below the usual search's lowest in 4 of those cases. In one its lowest site was 0.1 eV (3%) lower.", "Thicker or wider slabs of this sort weren't tried with an adatom."], "meanings": "An adsorption energy is from the clean slab and the free atom, and is negative where the atom binds. A barrier for hopping is the highest saddle on the lowest route that was found from the adatom's lowest site to a copy of it, less that site's energy. A structure counts as rearranged, and not as a site, if an atom of the slab has left its place, or if the adatom lies over 2 Å below where it would touch the slab from above (by covalent radii).", "energies_eV": {"barrier for hopping, in the easiest direction": {"r²SCAN+rVV10": 0.845, "rev-vdW-DF2": 0.57, "RPBE": 0.674}, "adsorption energy": {"r²SCAN+rVV10": -5.31, "rev-vdW-DF2": -4.806, "RPBE": -4.495}}, "agreement_between_methods": ["The barrier for hopping spans 0.275 eV among these 3 methods, or 39% of their mean size.", "The adsorption energy spans 0.815 eV among these 3 methods, or 17% of their mean size.", "They agree on the sign of each energy that more than one of them gives."], "rates_per_second": {"about": "At 25, 100, 250 and 400 °C, for crossing one copy of that saddle from the site that its barrier counts from, by transition-state theory with no tunnelling or recrossing. Every method takes r²SCAN+rVV10's prefactors, which treat the adatom alone, on a held slab, as a quantum harmonic oscillator. The prefactors haven't been checked against measurements, and an error of 0.1 eV in a barrier changes a rate 49-fold at 25 °C and 5.6-fold at 400 °C.", "hopping, in the easiest direction": {"prefactor": "8.5e12, 8.3e12, 8.1e12, 8.1e12 (from vibrations of 6.8, 7.8 and 7.8 THz at the site, and 5.9 and 8.7 THz across the saddle)", "r²SCAN+rVV10": "4.4e-2, 3.2e1, 5.9e4, 3.8e6", "rev-vdW-DF2": "2.0e3, 1.7e5, 2.6e7, 4.4e8", "RPBE": "3.4e1, 6.5e3, 2.6e6, 7.3e7", "fastest_over_slowest": "4.5e4, 5.2e3, 4.5e2, 1.1e2"}}, "routes_in_r²SCAN+rVV10": {"barrier for hopping, in the easiest direction": "Routes of this height span the whole plane. On the corrected potential one of them has 2 moves, of 2.2 and 2.2 Å, and advances by (1.9, 3.2) Å."}, "sites_and_saddles_in_r²SCAN+rVV10": {"lowest site": {"nearest_neighbours_A": "1 Si at 2.41, 3 Si at 2.43, 3 Co at 2.49", "height_over_the_clean_slab's_outermost_atom_A": 0.76, "most_displaced_atom_of_the_slab": "Si, by 0.17 Å", "adatom's_Bader_charge_e": 0.17, "adatom's_Hirshfeld_moment_muB": 0.0, "change_in_the_work_function_eV": -0.26, "atoms_around_the_adatom_A": "Si 0.00 0.00 0.00; Si 0.00 0.00 -2.41; Si 0.00 -2.31 -0.75; Si 2.00 1.16 -0.75; Si -2.00 1.16 -0.75; Co 0.00 2.08 -1.38; Co 1.80 -1.04 -1.38; Co -1.80 -1.04 -1.38"}, "saddle of the hop": {"energy_over_the_lowest_site_eV": 0.845, "nearest_neighbours_A": "1 Co at 2.24, 2 Si at 2.47", "height_over_the_clean_slab's_outermost_atom_A": 1.46, "most_displaced_atom_of_the_slab": "Si, by 0.06 Å", "adatom's_Bader_charge_e": 0.31, "adatom's_Hirshfeld_moment_muB": 0.0, "change_in_the_work_function_eV": -0.07, "adatom's_rough_share_of_the_motion_along_the_path": 0.88, "atoms_around_the_adatom_A": "Si 0.00 0.00 0.00; Co 0.00 0.59 -2.17; Si -1.92 -0.53 -1.46; Si 1.92 -0.53 -1.46; Si 0.00 2.76 -1.45; Si 0.00 -1.59 -2.96; Si -1.87 1.65 -2.96; Si 1.88 1.65 -2.96; Co -1.86 -2.68 -2.14; Co 1.87 -2.68 -2.14; Si 0.00 -3.81 -1.51"}, "other site 1": {"energy_over_the_lowest_site_eV": 0.612, "nearest_neighbours_A": "1 Co at 2.37, 2 Si at 2.40, 1 Si at 2.41", "height_over_the_clean_slab's_outermost_atom_A": 1.08, "most_displaced_atom_of_the_slab": "Co, by 0.64 Å", "adatom's_Bader_charge_e": 0.11, "adatom's_Hirshfeld_moment_muB": 0.0, "change_in_the_work_function_eV": -0.2, "atoms_around_the_adatom_A": "Si 0.00 0.00 0.00; Co 0.10 -0.06 -2.36; Si 0.00 2.09 -1.17; Si -1.81 -1.04 -1.17; Si 1.87 -1.08 -1.07; Si -0.02 -2.29 -2.51; Si 1.98 1.16 -2.51; Si -1.88 1.09 -2.64; Co -1.87 3.21 -1.81; Co -3.72 0.01 -1.81; Co 3.75 0.01 -1.75; Co 1.87 -3.25 -1.75; Co -1.89 -3.24 -1.75; Co 1.86 3.26 -1.75"}}, "clean_surface": {"work_function_eV": {"r²SCAN+rVV10": 5.36, "rev-vdW-DF2": 5.28, "RPBE": 5.04}}, "free_atom": {"moment_muB": {"r²SCAN+rVV10": 2.0, "rev-vdW-DF2": 2.0, "RPBE": 2.0}}, "run_times": ["r²SCAN+rVV10 relaxation of a clean slab (81 atoms): 831 s on 16 vCPUs (AMD EPYC).", "search for sites and paths on the learned potential PET-OMat-S v1.0.0 (82 atoms): 102 s on 8 vCPUs (AMD EPYC).", "r²SCAN+rVV10 single points that steer the search in the DFT code, 2 runs (82 atoms): 68 to 163 s each on 16 vCPUs (AMD EPYC).", "search for sites and paths on the learned potential PET-OMat-S v1.0.0, corrected to the DFT points so far, 3 runs (82 atoms): 193 to 336 s each on 8 vCPUs (AMD EPYC).", "r²SCAN+rVV10 points that settle a minimum, and its search for lower states, in the DFT code, 2 runs (82 atoms): 448 to 603 s each on 16 vCPUs (AMD EPYC).", "r²SCAN+rVV10 points that settle a saddle, and its search for lower states, in the DFT code (82 atoms): 658 s on 16 vCPUs (AMD EPYC).", "r²SCAN+rVV10 single point of a clean slab, with the search for lower states, in the DFT code (81 atoms): 349 s on 16 vCPUs (AMD EPYC).", "r²SCAN+rVV10 states of a free atom in the DFT code (1 atoms): 153 s on 8 vCPUs (AMD EPYC).", "r²SCAN+rVV10 single points for the adatom's vibrations in the DFT code, 2 runs (82 atoms): 234 to 262 s each on 16 vCPUs (AMD EPYC).", "rev-vdW-DF2 relaxation of a clean slab, 2 runs (81 atoms): 42 to 301 s each on 16 vCPUs (AMD EPYC).", "rev-vdW-DF2 single point of a clean slab, with the search for lower states, in the DFT code (81 atoms): 312 s on 16 vCPUs (AMD EPYC).", "rev-vdW-DF2 states of a free atom in the DFT code (1 atoms): 184 s on 8 vCPUs (AMD EPYC).", "rev-vdW-DF2 points that settle a minimum, and its search for lower states, in the DFT code (82 atoms): 365 s on 16 vCPUs (AMD EPYC).", "rev-vdW-DF2 points that settle a saddle, and its search for lower states, in the DFT code (82 atoms): 289 s on 16 vCPUs (AMD EPYC).", "RPBE relaxation of a clean slab, 2 runs (81 atoms): 31 to 265 s each on 16 vCPUs (AMD EPYC, Intel Xeon).", "RPBE single point of a clean slab, with the search for lower states, in the DFT code (81 atoms): 216 s on 16 vCPUs (AMD EPYC).", "RPBE states of a free atom in the DFT code (1 atoms): 31 s on 8 vCPUs (AMD EPYC).", "RPBE points that settle a minimum, and its search for lower states, in the DFT code (82 atoms): 338 s on 16 vCPUs (AMD EPYC).", "RPBE points that settle a saddle, and its search for lower states, in the DFT code (82 atoms): 304 s on 16 vCPUs (AMD EPYC)."]}